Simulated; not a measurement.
{"formula": "C11H9ClN4O4", "space_group": "P-1", "property": "relaxed structure and formation energy", "method": {"name": "r²SCAN+rVV10", "program": "dft", "known_error": "On molecular and organic crystals with hydrogen in our tests, none with a Hubbard U, it put 14 formation energies 0.1 eV per atom below their measured enthalpies, and made volumes 5% too small, on average. Its competing phases and elements may have used any of our builds. Put on one zero, their energies agreed within 0.13 meV per atom in nine of ten, but about one magnetic run in fifty ended in another state."}, "notes": ["The hull is built from a list of measured and predicted phases of these elements, in the same method. Most of those were relaxed by a learned potential and then loosely by DFT, which in a few left the potential's cell as it was.", "The formation energy leaves out zero-point energy, which matters with so much hydrogen, and in our tests those of compounds rich in N–H bonds lay 0.06 to 0.19 eV per atom below their measured enthalpies.", "The cohesive energy is relative to free atoms, and not to free molecules.", "An organic compound can lie far above the hull and still keep, since its bonds change only over high barriers.", "The groups are judged by their atoms' distances, and leave out bonds to metals.", "A label such as C1 counts that element's sites, in the structure's order.", "The formation energy is relative to graphite, H₂ molecules, O₂ molecules, N₂ molecules and Cl₂ molecules.", "Our list of phases has no other structure of this formula, so none was compared.", "In a crystal of molecules, the gap in r²SCAN+rVV10 was typically 35 to 45% narrower than by G₀W₀ in our tests."], "values": {"formation_energy_eV_per_atom": -0.218, "energy_above_hull_meV_per_atom": 339, "cohesive_energy_eV_per_atom": 4.97, "band_gap_eV": 2.44, "gap_is_direct": true, "least_direct_gap_eV": 2.44, "density_g_per_cm3": 1.69, "volume_Å3_per_atom": 10.03, "magnetic_order": "none", "covalent_groups_of_non_metals_per_formula_unit": {"C7H3ClNO4": 1, "C4H6N3": 1}, "dimensions_of_bonding": 0, "is_polar": false, "nearest_neighbours_Å": {"H–N": 1.02, "C–H": 1.08, "O–N": 1.23, "C–O": 1.25, "C–N": 1.31, "C–C": 1.37, "C–Cl": 1.73}, "neighbours": {"C1": "2 C at 1.39 Å and 1 N at 1.45 Å", "C2": "3 C (2 at 1.40 and 1 at 1.51 Å)", "C3": "2 C at 1.38 and 1.40 Å (121° apart) and 1 Cl at 1.73 Å", "C4": "2 O at 1.25 and 1.26 Å (126° apart) and 1 C at 1.51 Å", "C5, C7, C8 and C9": "1 H at 1.08 Å and 2 C at 1.37 to 1.40 Å (C–C–C 116 to 122°)", "C6 and C10": "1 H at 1.08 Å, 1 N at 1.32 to 1.34 Å and 1 C at 1.37 to 1.40 Å (N–C–C 120 to 124°)", "C11": "3 N (1 at 1.31, 1 at 1.35 and 1 at 1.37 Å)", "H1, H2, H4, H5, H7 and H8": "1 C at 1.08 Å", "H3 and H6": "1 N at 1.04 to 1.08 Å, facing 1 O at 1.56 to 1.69 Å (N–H···O 172 to 177°)", "H9": "1 N at 1.02 Å, facing 1 N at 1.95 Å (N–H···N 176°)", "O1 and O3": "1 N at 1.23 Å", "O2 and O4": "1 C at 1.25 to 1.26 Å", "N1": "2 O at 1.23 Å (123° apart) and 1 C at 1.45 Å", "N2": "1 H at 1.08 Å and 2 C at 1.34 and 1.37 Å (C–N–C 121°)", "N3": "2 C at 1.32 and 1.35 Å (118° apart)", "N4": "2 H at 1.02 and 1.04 Å (122° apart) and 1 C at 1.31 Å", "Cl": "1 C at 1.73 Å"}, "lowest_mixture_of_other_formulas": [{"formula": "C3H3O3N3", "space_group": "C2/c", "share_of_atoms": 0.345, "formation_energy_eV_per_atom": -0.711, "structure_is_from": "the Materials Project"}, {"formula": "C", "share_of_atoms": 0.276}, {"formula": "NH4Cl", "space_group": "P-43m", "share_of_atoms": 0.207, "formation_energy_eV_per_atom": -0.706, "structure_is_from": "the Materials Project"}, {"formula": "NH4HCO3", "space_group": "Pccn", "share_of_atoms": 0.172, "formation_energy_eV_per_atom": -0.965, "structure_is_from": "the Materials Project"}], "energy_above_that_mixture_meV_per_atom": 339}, "structure": {"cell": {"a": 6.537, "b": 7.133, "c": 13.365, "alpha": 79.19, "beta": 90.83, "gamma": 72.46}, "sites": [["C", "2i", 0.0249, 0.2837, 0.3587], ["C", "2i", 0.0854, 0.7464, 0.4409], ["C", "2i", 0.1299, 0.2107, 0.5363], ["C", "2i", 0.1597, 0.7527, 0.3342], ["C", "2i", 0.1873, 0.2255, 0.4365], ["C", "2i", 0.184, 0.1168, 0.0223], ["C", "2i", 0.1911, 0.6726, 0.6227], ["C", "2i", 0.2267, 0.1256, 0.9217], ["C", "2i", 0.243, 0.6879, 0.5222], ["C", "2i", 0.3175, 0.9417, 0.8922], ["C", "2i", 0.3303, 0.7644, 0.055], ["H", "2i", 0.1089, 0.2466, 0.0553], ["H", "2i", 0.1869, 0.267, 0.8678], ["H", "2i", 0.18, 0.9275, 0.1638], ["H", "2i", 0.3148, 0.626, 0.6847], ["H", "2i", 0.3531, 0.1963, 0.4186], ["H", "2i", 0.3568, 0.5915, 0.1984], ["H", "2i", 0.3473, 0.937, 0.813], ["H", "2i", 0.4101, 0.6525, 0.5052], ["H", "2i", 0.4632, 0.4658, 0.0967], ["O", "2i", 0.0583, 0.6172, 0.815], ["O", "2i", 0.0734, 0.9096, 0.2676], ["O", "2i", 0.2757, 0.2349, 0.2387], ["O", "2i", 0.306, 0.6007, 0.3216], ["N", "2i", 0.0854, 0.3015, 0.2541], ["N", "2i", 0.2326, 0.9384, 0.0873], ["N", "2i", 0.3707, 0.7662, 0.9562], ["N", "2i", 0.3833, 0.5936, 0.1217], ["Cl", "2i", 0.3364, 0.1468, 0.6314]], "relaxed_in": "r²SCAN+rVV10", "before_relaxation": {"source": "a measured one from the Crystallography Open Database", "space_group": "P-1", "cell": {"a": 6.795, "b": 7.477, "c": 13.731, "alpha": 77.21, "beta": 88.2, "gamma": 69.32}, "sites": [["C", "2i", 0.0218, 0.282, 0.3642], ["C", "2i", 0.0919, 0.7492, 0.4403], ["C", "2i", 0.1166, 0.2119, 0.5364], ["C", "2i", 0.1699, 0.7519, 0.3357], ["C", "2i", 0.1763, 0.2271, 0.4382], ["C", "2i", 0.1843, 0.1028, 0.0301], ["C", "2i", 0.1859, 0.6795, 0.6168], ["C", "2i", 0.2265, 0.12, 0.9312], ["C", "2i", 0.2411, 0.6943, 0.5181], ["C", "2i", 0.3203, 0.9469, 0.9], ["C", "2i", 0.3344, 0.7632, 0.0575], ["H", "2i", 0.124, 0.22, 0.053], ["H", "2i", 0.181, 0.256, 0.889], ["H", "2i", 0.201, 0.901, 0.159], ["H", "2i", 0.287, 0.6445, 0.6685], ["H", "2i", 0.324, 0.206, 0.425], ["H", "2i", 0.351, 0.584, 0.181], ["H", "2i", 0.36, 0.934, 0.834], ["H", "2i", 0.384, 0.668, 0.514], ["H", "2i", 0.452, 0.484, 0.094], ["O", "2i", 0.0529, 0.6193, 0.8062], ["O", "2i", 0.0909, 0.9101, 0.2705], ["O", "2i", 0.2727, 0.2381, 0.245], ["O", "2i", 0.3079, 0.6023, 0.3221], ["N", "2i", 0.087, 0.301, 0.2605], ["N", "2i", 0.2361, 0.927, 0.0925], ["N", "2i", 0.3755, 0.771, 0.9599], ["N", "2i", 0.3902, 0.5902, 0.1204], ["Cl", "2i", 0.3123, 0.1504, 0.6286]]}}, "measured": ["Measured at an unlisted temperature: a = 6.795 Å, b = 7.477 Å, c = 13.731 Å, α = 77.21°, β = 88.20° and γ = 69.32° (Oruganti et al., ACS omega, 2017; COD 4516909). The relaxed volume is 8.4% smaller. In the measured cell, the relaxed fractional coordinates put every atom but H within 0.17 Å of its measured place, and every H within 0.30 Å. A measured place of H is often rough, above all where it was found with X-rays, which hardly see H and put it too near the atom that it is bonded to."], "notes_on_the_results": {"notes": ["DFT reaches this structure both by itself and after a learned potential has taken the relaxation's first steps. No distortion of lower symmetry was looked for, except any that an order of spins or orbitals brings, so the crystal may be unstable against one.", "Its volume ends 8% smaller than in the measured structure from which it began. The calculation leaves out thermal and zero-point expansion.", "The strongest bonds, judged by their lengths, form separate C₇H₃O₄NCl and C₄H₆N₃ groups, and the shortest contact between those is H–O at 1.56 Å. Between atoms other than H it is O–N at 2.64 Å.", "No moments survive from a start with parallel spins.", "The band gap is direct, at the zone-boundary point k = (0.5, 0, 0). Here k is in the reciprocal axes of the conventional cell."]}, "run_times": {"relaxation_and_ground_state": ["The learned potential PET-MAD, first guess at the structure, which DFT may not use (58 atoms): 35 s on 4 vCPUs (Intel Xeon).", "r²SCAN+rVV10 single point, 2 runs (58 atoms, 18 k-points, spin-polarised): 13 to 18 s each on 16 vCPUs (AMD EPYC).", "r²SCAN+rVV10 relaxation, 5 runs (58 atoms): from 10 s (18 k-points, 2 steps) to 35 s (18 k-points, 14 steps) on 16 vCPUs, summing to 1.8 min.", "r²SCAN+rVV10 single point with band energies, 2 runs (58 atoms, 18 k-points): 20 s (bands at 40 k-points) and 25 s (bands at 87 k-points) on 16 vCPUs (AMD EPYC).", "Together these used 51 vCPU-minutes."]}}